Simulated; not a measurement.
{"formula": "Zr2Co3", "space_group": "Immm", "property": "magnetic ground state among collinear orders", "method": {"name": "r²SCAN", "program": "dft", "known_error": "On metals of V to Ni other than oxides and halides in our tests, it told rightly whether a magnet has a net moment or is an antiferromagnet in 82 of 96, made strong magnets' net moments 14% too large on average, and gave moments to 13 of 22 that have no magnetic order. Its competing phases and elements may have used any of our builds. Put on one zero, their energies agreed within 0.13 meV per atom in nine of ten, but about one magnetic run in fifty ended in another state."}, "notes": ["The moments are spins alone, and a site's is that within a sphere whose radius is about 0.4 of its atom's shortest bond.", "A label such as Co1 counts that element's sites, in the structure's order.", "r²SCAN puts the magnetic metals Cr, Fe and Co too low in energy beside many of their compounds, so one that has been made can seem unstable, most of all where that element is among its competing phases.", "Plain r²SCAN's moments in the antiferromagnetic metals that we tested were about right where the measured ones are large, but 1 to 2 μB too high where those are about 2 μB or less. Plain r²SCAN also gives moments, small or large, to many metals that have no magnetic order."], "caution": "Some of these results are doubtful; see the notes after them.", "structure": {"cell": {"a": 3.774, "b": 5.184, "c": 7.876}, "sites": [["Zr", "4i", 0, 0, 0.2997], ["Co", "2b", 0, 0.5, 0.5], ["Co", "4g", 0, 0.2576, 0]], "relaxed_in": "r²SCAN", "starting_structure": "a calculated one from the Alexandria database"}, "values": {"magnetic_order": "antiferromagnetic", "kind_of_order_is_decided_in_this_method": true, "net_moment_μB_per_formula_unit": 0.0, "site_moments_μB": {"Zr": [0.08, -0.08], "Co1": [1.86, -1.86], "Co2": [1.19, -1.19]}, "list_of_orders": [{"order": "the ground state's order (spins opposed in none of the Co1–Co2 pairs at 2.31 Å, all of the Co2–Co2 pairs at 2.51 Å and half of the Co1–Co2 pairs at 4.13 Å)", "energy_meV_per_magnetic_atom": -17.6}, {"order": "spins opposed in none of the Co1–Co2 pairs at 2.31 Å, none of the Co2–Co2 pairs at 2.51 Å and all of the Co1–Co2 pairs at 4.13 Å", "energy_meV_per_magnetic_atom": -16.8}, {"order": "parallel spins", "energy_meV_per_magnetic_atom": 0}]}, "ground_state": {"method": "r²SCAN", "program": "dft", "energy_above_hull_meV_per_atom": 100}, "notes_on_the_results": {"notes": ["By their coarse meshes of k-points, the list's energies can be several meV off.", "Spins are parallel out to 2.31 Å, and opposed in all of the Co2–Co2 pairs at 2.51 Å and in none at 2.67 Å. The spins form (011) layers 1.1 to 2.1 Å apart, three up and three down.", "This is the lowest state found from 19 collinear starts. The list's distances and energies, per Co, are from rougher runs with fewer k-points, on one structure close to the final one. With the two compared states relaxed and with the full k-points, this state lies 7.5 meV per Co below parallel spins. The list leaves out further states, from +87 up.", "In its magnetic order, a distortion strains the crystal by up to 1.1% and shifts atoms by up to 0.01 Å, which is averaged out in the structure that is given."]}}